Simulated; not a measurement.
{"formula": "BaW6O18", "space_group": "C2/m", "property": "relaxed structure and formation energy", "method": {"name": "r²SCAN+U (U = 3 eV on W)", "program": "dft", "known_error": "On oxides and halides with a U in our tests, it missed measured formation enthalpies by 0.03 eV per atom and volumes by 1% on average. Its competing phases and elements may have used any of our builds. Put on one zero, their energies agreed within 0.13 meV per atom in nine of ten, but about one magnetic run in fifty ended in another state."}, "notes": ["A learned potential took the relaxation's first steps, and DFT finished it. No distortion of lower symmetry was looked for, except any that an order of spins or orbitals brings, so the crystal may be unstable against one.", "The values with spin–orbit coupling rest on a further run, with no atom moved. All the others leave it out.", "The hull is built from a list of measured and predicted phases of these elements, in the same method. Most of those were relaxed by a learned potential and then loosely by DFT, which in a few left the potential's cell as it was.", "The energies of the metals with a U, and of O₂, F₂ and Cl₂, each have a shift that is fitted to measured formation enthalpies.", "The states at the Fermi level are averaged over about 0.1 eV.", "A label such as W1 counts that element's sites, in the structure's order.", "The formation energy is relative to bcc Ba, W's fitted energy and O₂'s fitted energy.", "The relaxed crystal is itself among the listed phases, one from the Materials Project.", "The formation energy isn't corrected for spin–orbit coupling."], "caution": "Some of these results are doubtful; see the notes after them.", "structure": {"cell": {"a": 20.036, "b": 7.624, "c": 8.838, "beta": 90.05}, "sites": [["Ba", "4i", 0.1262, 0, 0.0864], ["W", "8j", 0.0322, 0.253, 0.7947], ["W", "8j", 0.1245, 0.2516, 0.4344], ["W", "8j", 0.2188, 0.2503, 0.7931], ["O", "4e", 0.25, 0.25, 0], ["O", "4g", 0, 0.2598, 0], ["O", "4i", 0.0337, 0, 0.8169], ["O", "4i", 0.129, 0, 0.4218], ["O", "4i", 0.2135, 0, 0.8028], ["O", "4i", 0.2764, 0, 0.2033], ["O", "4i", 0.3798, 0, 0.5648], ["O", "4i", 0.4687, 0, 0.2148], ["O", "8j", 0.0576, 0.2405, 0.2767], ["O", "8j", 0.0607, 0.2379, 0.5913], ["O", "8j", 0.1253, 0.2561, 0.8549], ["O", "8j", 0.1894, 0.253, 0.5904], ["O", "8j", 0.1916, 0.2583, 0.2769]], "relaxed_in": "r²SCAN+U (U = 3 eV on W)", "before_relaxation": {"source": "a calculated one from the Alexandria database", "space_group": "C2/m", "cell": {"a": 20.39, "b": 7.765, "c": 8.999, "beta": 90.03}, "sites": [["Ba", "4i", 0.1252, 0, 0.0881], ["W", "8j", 0.0318, 0.2528, 0.7946], ["W", "8j", 0.1249, 0.2516, 0.4351], ["W", "8j", 0.2185, 0.2503, 0.7941], ["O", "4e", 0.25, 0.25, 0], ["O", "4g", 0, 0.2539, 0], ["O", "4i", 0.0332, 0, 0.8102], ["O", "4i", 0.1272, 0, 0.4221], ["O", "4i", 0.2148, 0, 0.8018], ["O", "4i", 0.2789, 0, 0.2033], ["O", "4i", 0.3774, 0, 0.5683], ["O", "4i", 0.4683, 0, 0.2103], ["O", "8j", 0.058, 0.2423, 0.2755], ["O", "8j", 0.0606, 0.2437, 0.5897], ["O", "8j", 0.1251, 0.2519, 0.856], ["O", "8j", 0.1895, 0.2511, 0.5893], ["O", "8j", 0.1916, 0.2524, 0.2755]]}}, "values": {"formation_energy_eV_per_atom": -2.334, "energy_above_hull_meV_per_atom": 1, "band_gap_eV": 0.0, "states_at_fermi_level_per_eV_per_atom": 0.11, "unenhanced_sommerfeld_coefficient_mJ_per_K2_per_mol_of_atoms": 0.27, "density_g_per_cm3": 7.52, "volume_Å3_per_atom": 13.5, "magnetic_order": "none", "list_of_orders": [{"order": "parallel spins", "energy_meV_per_magnetic_atom": -1.6}, {"order": "no moments", "energy_meV_per_magnetic_atom": 0}], "band_gap_with_spin_orbit_eV": 0.0, "states_at_fermi_level_with_spin_orbit_per_eV_per_atom": 0.14, "dimensions_of_bonding": 3, "is_polar": false, "nearest_neighbours_Å": {"W–O": 1.89, "Ba–O": 2.83}, "neighbours": {"Ba": "15 O at 2.83 to 3.32 Å", "W1, W2 and W3": "6 O at 1.89 to 1.95 Å [WO₆ octahedron, angles 86 to 94°]", "O1, O2 and O3": "2 W at 1.93 to 1.94 Å (168 to 180° apart) and 2 Ba at 3.02 to 3.32 Å", "O4, O5, O6, O9 and O13": "2 W at 1.90 to 1.94 Å (153 to 174° apart) and 1 Ba at 2.84 to 3.18 Å", "O7, O8, O10 and O12": "2 W at 1.89 to 1.90 Å (154 to 175° apart)", "O11": "2 W at 1.94 and 1.95 Å (148° apart) and 1 Ba at 2.83 Å"}, "shortest_distances_of_other_pairs_Å": {"Ba–W": 3.63, "W–W": 3.68}, "lowest_mixture_of_other_formulas": [{"formula": "W17O47", "space_group": "P2/m", "share_of_atoms": 0.64, "formation_energy_eV_per_atom": -2.182, "structure_is_from": "the Materials Project"}, {"formula": "BaWO4", "space_group": "I4_1/a", "share_of_atoms": 0.24, "formation_energy_eV_per_atom": -2.812, "structure_is_from": "the Materials Project"}, {"formula": "WO3", "space_group": "Pbcn", "share_of_atoms": 0.12, "formation_energy_eV_per_atom": -2.2, "structure_is_from": "the Materials Project"}], "energy_above_that_mixture_meV_per_atom": 1}, "notes_on_the_results": {"notes": ["Through its 15 O, Ba shares faces with 1 Ba and 10 W, and corners with 2 Ba. Through their 6 O, W1 and W3 each share faces with 2 Ba, and corners with 6 W (W–O–W 148 to 180°). Through its 6 O, W2 shares a face with 1 Ba, and corners with 6 W (W–O–W 153 to 175°).", "Learned potentials relaxed some other structures of this formula and put them higher, and DFT didn't calculate them, so one may still be lower. The nearest are in space groups P31m and P6mm, and are estimated to lie about 25 and 30 meV per atom higher.", "This is the lowest state found from ten collinear starts. The list's distances and energies, per W, are from rougher runs with fewer k-points, on the structure relaxed from parallel spins. With the two compared states relaxed and with the full k-points, the lowest of them loses its moments.", "Occupations of the d shells' natural orbitals, out of 1 for each spin, with U = 3 eV on W: W1, 0.39, 0.38, 0.37 × 2, 0.30 in both spins; W2, 0.39 × 2, 0.37 × 2, 0.30 in both spins; W3, 0.39, 0.38, 0.37 × 2, 0.30 in both spins.", "Its Fermi level lies about 0.9 eV above a gap of about 1.5 eV, with 4 electrons between them for every 50 atoms.", "The crystal comes out as a metal with its U, which suits insulators: a U favours moments, and an order of charges or orbitals that would open a gap can be missed."]}, "run_times": {"relaxation_and_ground_state": ["The learned potential PET-MAD, first guess at the structure, which DFT may not use (50 atoms): 15 s on 4 vCPUs (Intel Xeon).", "r²SCAN+U single point, 18 runs: from 11 s (50 atoms, 36 k-points, light settings) to 2.5 min (50 atoms, 144 k-points, spin-polarised) on 16 vCPUs, summing to 13 min.", "r²SCAN+U search for the lowest filling of the orbitals (50 atoms, 6 k-points, spin-polarised, light settings): 2.0 min on 16 vCPUs (Intel Xeon).", "r²SCAN+U relaxation, 2 runs (50 atoms, 75 k-points, spin-polarised, 5 steps): 63 s to 2.3 min each on 16 vCPUs.", "r²SCAN+U single point with band energies (50 atoms, 144 k-points, bands at 110 k-points): 75 s on 16 vCPUs (Intel Xeon).", "r²SCAN+U single point with density of states (50 atoms, 36 k-points, 288-point k-mesh for the density of states): 72 s on 16 vCPUs (Intel Xeon).", "r²SCAN+U+SOC single point with density of states (50 atoms, 36 k-points, 288-point k-mesh for the density of states): 4.7 min on 16 vCPUs (Intel Xeon).", "Together these used 6.9 vCPU-hours."]}}